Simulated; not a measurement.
{"material": "GaN with Zn on 2.08% of the cation sites and O on 2.08% of the anion sites, stress-free", "series": ["Wurtzites with 1 Zn on cation sites and 1 O on anion sites, in a cell of 48 formula units, stress-free: the host changes", "GaN with 1 X on cation sites and 1 O on anion sites, in a cell of 48 formula units, stress-free: the element X changes", "GaN with n Zn on cation sites and n O on anion sites, in a cell of 48 formula units, stress-free: the number n changes"], "method": "Plane-wave PAW DFT in our DFT code, with static nuclei, in a neutral periodic cell of 48 formula units, Ga47ZnN47O. Structures were searched with the learned potential PET-MAD, which also proposed the steps, and relaxed on r²SCAN+rVV10's forces at the k-point (¼, ¼, ¼). Values in r²SCAN, PBEsol and LDA are each relaxed again in that functional, on its own lattice, and HSE06's are single points on the r²SCAN+rVV10 structures. Energies, gaps and charges are taken on four k-points that include Γ, after a search for lower electronic states, which also tries spin in the main method, and in the others if the gap is narrow. A gap is between the last filled and the first empty level there, a defect's included. The smooth cutoff is centred at 570 eV, or 510 eV in HSE06. The cell's size and c/a are free, and it keeps its hexagonal or cubic shape. The cations are in one fixed quasi-random arrangement. Coordinations are Hoppe's effective ones, with their weighted bond lengths. PET-MAD tried each compensating vacancy or guest anion on each site in turn, separately in each stress-free phase. The layered structure is the wurtzite's own cell, relaxed with each column's mean buckling held at zero, so it needn't be a minimum. Rock salt and zinc blende have a quasi-random arrangement of their own. Two cells' levels are lined up by the mean electrostatic potential at their N atoms. There is no vibrational, surface or interface energy.", "known_errors": ["The checks against measurements give mean differences, for r²SCAN+rVV10 unless another method is named. Our marks were set beforehand. A value's is in brackets, and changes between compositions or stresses have to be within 50% of their size, with 80% going the right way.", "The lattice constant a, against AlScN and GaScN films: 0.8% off on 13 values (mark 1%); the changes are 31% off; 9 of 9 go the right way. This met our marks.", "The ratio c/a, against AlScN, AlBN, GaScN and ZnMgO films: 0.9% off on 20 values (mark 1.5%); the changes are 33% off; 12 of 12 go the right way. This met our marks.", "The HSE06 gap, against AlScN, AlBN, AlYN and ZnMgO films: 12% off on 13 values (mark 10%); the changes are 39% off; 7 of 8 go the right way. This missed our marks.", "The dopant's share past which rock salt is lower than wurtzite, against where it first appears in films: 33% off on 4 values (mark 25%). This missed our marks. It's 49% against 35 to 40% in AlScN, 37% against 58% in ZnMgO, and 19% against 30% in AlCrN.", "Other dopants weren't checked, nor the effects of vacancies or strain.", "VASP's r²SCAN+rVV10 differs by 1% on 7 energies (of 339 meV per formula unit on average).", "In undoped crystals, on 33 energies (of 350 meV per formula unit on average), the differences from the RPA are 3% for r²SCAN+rVV10, 5% for r²SCAN, 9% for PBEsol, 6% for LDA and 4% for HSE06.", "A doped cell's stress-free phases are searched twice, the second time harder. So a lower form may remain.", "Another quasi-random arrangement of the dopants changed 36 energies between phases by 5% on average, and 27 meV per formula unit at most."], "energy_over_the_wurtzite_phase_meV_per_formula_unit": {"layered hexagonal (held flat)": {"r²SCAN+rVV10": 476.6, "r²SCAN": 482.0, "PBEsol": 455.4, "LDA": 473.8, "HSE06": 476.6, "methods_agree_on_the_sign": "yes"}, "rock salt": {"r²SCAN+rVV10": 869.7, "r²SCAN": 925.2, "PBEsol": 840.6, "LDA": 860.0, "HSE06": 934.2, "methods_agree_on_the_sign": "yes"}, "zinc blende": {"r²SCAN+rVV10": 13.9, "r²SCAN": 14.2, "PBEsol": 11.7, "LDA": 10.9, "HSE06": 19.1, "methods_agree_on_the_sign": "yes"}}, "lowest_of_these": {"r²SCAN+rVV10": "wurtzite", "r²SCAN": "wurtzite", "PBEsol": "wurtzite", "LDA": "wurtzite", "HSE06": "wurtzite"}, "changes": {"from": "GaN, stress-free", "the layered hexagonal (held flat) phase's energy over the wurtzite phase's, in meV per formula unit": {"r²SCAN+rVV10": -13.6, "r²SCAN": -13.4, "PBEsol": -12.7, "LDA": -13.2, "HSE06": -13.1, "methods_agree_on_the_sign": "yes"}, "the rock salt phase's energy over the wurtzite phase's, in meV per formula unit": {"r²SCAN+rVV10": -21.6, "r²SCAN": -21.9, "PBEsol": -19.9, "LDA": -20.6, "HSE06": -20.9, "methods_agree_on_the_sign": "yes"}, "the zinc blende phase's energy over the wurtzite phase's, in meV per formula unit": {"r²SCAN+rVV10": 0.2, "r²SCAN": 0.2, "PBEsol": 0.1, "LDA": 0.1, "HSE06": 0.2, "methods_agree_on_the_sign": "too close to tell"}, "the wurtzite phase's gap, in eV": {"r²SCAN+rVV10": -0.1, "r²SCAN": -0.09, "PBEsol": -0.09, "LDA": -0.1, "HSE06": -0.08, "methods_agree_on_the_sign": "yes"}, "the wurtzite phase's last filled and first empty levels, in eV": {"HSE06": [0.01, -0.07]}}, "phases": {"wurtzite": {"search": "PET-MAD relaxed 91 starts, of which 91 kept this phase, and r²SCAN+rVV10 refined 6.", "r²SCAN+rVV10": {"a_A": 3.178, "c_A": 5.176, "c_over_a": 1.629, "mean_u": 0.3767, "least_and_most_buckling_of_a_column_A": [0.62, 0.65], "volume_per_cation_site_A3": 22.64, "by_element": {"Ga": {"coordination": 4.0, "bond_A": 1.943, "bader_charge_e": 1.67}, "Zn": {"coordination": 3.8, "bond_A": 2.005, "bader_charge_e": 1.13}, "N": {"coordination": 4.0, "bond_A": 1.943, "bader_charge_e": -1.67}, "O": {"coordination": 3.8, "bond_A": 1.994, "bader_charge_e": -1.34}}}, "r²SCAN": {"a_A": 3.185, "c_A": 5.187}, "PBEsol": {"a_A": 3.184, "c_A": 5.187}, "LDA": {"a_A": 3.154, "c_A": 5.142}, "gap_eV": {"r²SCAN+rVV10": 2.27, "r²SCAN": 2.27, "PBEsol": 1.8, "LDA": 2.03, "HSE06": 3.18}, "lowest_sites_found": [{"what": "O", "bonded_sites": ["Ga", "Ga", "Ga", "Zn"], "nearest_dopant_A": 1.9}]}, "layered hexagonal (held flat)": {"r²SCAN+rVV10": {"a_A": 3.302, "c_A": 4.707, "c_over_a": 1.426, "mean_u": 0.5, "least_and_most_buckling_of_a_column_A": [0.0, 0.0], "volume_per_cation_site_A3": 22.23, "by_element": {"Ga": {"coordination": 3.5, "bond_A": 1.934, "bader_charge_e": 1.71}, "Zn": {"coordination": 3.4, "bond_A": 1.99, "bader_charge_e": 1.19}, "N": {"coordination": 3.5, "bond_A": 1.934, "bader_charge_e": -1.71}, "O": {"coordination": 3.1, "bond_A": 1.937, "bader_charge_e": -1.36}}}, "r²SCAN": {"a_A": 3.303, "c_A": 4.753}, "PBEsol": {"a_A": 3.308, "c_A": 4.728}, "LDA": {"a_A": 3.279, "c_A": 4.677}, "gap_eV": {"r²SCAN+rVV10": 1.87, "r²SCAN": 1.84, "PBEsol": 1.38, "LDA": 1.65, "HSE06": 2.72}, "last_filled_and_first_empty_levels'_shifts_from_the_wurtzite_phase_eV": {"HSE06": [0.46, -0.01]}}, "rock salt": {"search": "PET-MAD relaxed 91 starts, of which 91 kept this phase, and r²SCAN+rVV10 refined 4.", "r²SCAN+rVV10": {"a_A": 4.212, "volume_per_cation_site_A3": 18.68, "by_element": {"Ga": {"coordination": 6.0, "bond_A": 2.104, "bader_charge_e": 1.77}, "Zn": {"coordination": 6.0, "bond_A": 2.184, "bader_charge_e": 1.22}, "N": {"coordination": 6.0, "bond_A": 2.104, "bader_charge_e": -1.76}, "O": {"coordination": 6.0, "bond_A": 2.166, "bader_charge_e": -1.4}}}, "r²SCAN": {"a_A": 4.221}, "PBEsol": {"a_A": 4.222}, "LDA": {"a_A": 4.185}, "gap_eV": {"r²SCAN+rVV10": 1.16, "r²SCAN": 1.14, "PBEsol": 0.53, "LDA": 0.56, "HSE06": 2.0}, "last_filled_and_first_empty_levels'_shifts_from_the_wurtzite_phase_eV": {"HSE06": [0.13, -1.05]}, "lowest_sites_found": [{"what": "O", "bonded_sites": ["Ga", "Ga", "Ga", "Ga", "Ga", "Ga"], "nearest_dopant_A": 4.7}]}, "zinc blende": {"search": "PET-MAD relaxed 91 starts, of which 91 kept this phase, and r²SCAN+rVV10 refined 4.", "r²SCAN+rVV10": {"a_A": 4.491, "volume_per_cation_site_A3": 22.65, "by_element": {"Ga": {"coordination": 4.0, "bond_A": 1.943, "bader_charge_e": 1.66}, "Zn": {"coordination": 3.8, "bond_A": 2.001, "bader_charge_e": 1.12}, "N": {"coordination": 4.0, "bond_A": 1.943, "bader_charge_e": -1.65}, "O": {"coordination": 3.8, "bond_A": 1.994, "bader_charge_e": -1.33}}}, "r²SCAN": {"a_A": 4.501}, "PBEsol": {"a_A": 4.5}, "LDA": {"a_A": 4.458}, "gap_eV": {"r²SCAN+rVV10": 2.07, "r²SCAN": 2.06, "PBEsol": 1.6, "LDA": 1.83, "HSE06": 2.96}, "last_filled_and_first_empty_levels'_shifts_from_the_wurtzite_phase_eV": {"HSE06": [0.03, -0.19]}, "lowest_sites_found": [{"what": "O", "bonded_sites": ["Ga", "Ga", "Ga", "Zn"], "nearest_dopant_A": 1.9}]}}, "r²SCAN+rVV10_structure_of_the_wurtzite_phase": {"cell_A": [[9.535, 0.0, 0.0], [0.0, 11.01, 0.0], [0.0, 0.0, 10.352]], "fractional_positions": {"Ga": "0.9995 0.0001 0.0000; 0.1667 0.2502 0.9999; 0.0002 0.1674 0.2497; 0.1665 0.4167 0.2501; 0.9953 0.0022 0.5015; 0.1683 0.2506 0.5001; 0.0005 0.1669 0.7498; 0.1667 0.4168 0.7498; 0.9999 0.4998 0.9998; 0.1665 0.7495 0.0001; 0.9990 0.6663 0.2499; 0.1666 0.9166 0.2440; 0.9994 0.4996 0.5002; 0.1661 0.7451 0.5014; 0.9994 0.6668 0.7502; 0.1680 0.9173 0.7513; 0.3337 0.0002 0.9998; 0.5002 0.2502 0.9999; 0.3332 0.1677 0.2509; 0.5001 0.4164 0.2499; 0.4987 0.2501 0.4993; 0.3332 0.1658 0.7503; 0.4998 0.4164 0.7496; 0.3333 0.4998 0.9998; 0.5002 0.7498 0.9999; 0.3341 0.6663 0.2497; 0.5008 0.9160 0.2509; 0.3335 0.4999 0.4997; 0.5011 0.7507 0.5001; 0.3338 0.6669 0.7498; 0.4990 0.9169 0.7504; 0.6666 0.0002 0.9999; 0.8331 0.2498 0.9997; 0.6663 0.1666 0.2501; 0.8331 0.4164 0.2497; 0.6651 0.9992 0.4995; 0.8330 0.2496 0.4999; 0.6662 0.1665 0.7494; 0.8333 0.4164 0.7500; 0.6666 0.4998 0.9998; 0.8330 0.7500 0.9999; 0.6664 0.6663 0.2501; 0.8324 0.9166 0.2501; 0.6670 0.4996 0.5001; 0.8324 0.7499 0.5002; 0.6664 0.6664 0.7500; 0.8328 0.9166 0.7500", "Zn": "0.3427 0.0048 0.5038", "N": "0.9998 0.0001 0.1895; 0.1661 0.2504 0.1877; 0.0012 0.1660 0.4382; 0.1657 0.4180 0.4384; 0.0008 0.9994 0.6876; 0.1667 0.2503 0.6886; 0.9999 0.1663 0.9382; 0.1665 0.4169 0.9381; 0.9998 0.5001 0.1882; 0.1665 0.7497 0.1896; 0.9992 0.6670 0.4383; 0.9998 0.5003 0.6884; 0.1663 0.7508 0.6876; 0.9999 0.6666 0.9385; 0.1659 0.9162 0.9403; 0.3331 0.9999 0.1898; 0.5004 0.2501 0.1878; 0.3323 0.1722 0.4359; 0.5004 0.4178 0.4382; 0.3326 0.9996 0.6948; 0.4997 0.2500 0.6881; 0.3333 0.1671 0.9395; 0.4999 0.4169 0.9380; 0.3332 0.4999 0.1883; 0.5000 0.7493 0.1877; 0.3330 0.6679 0.4382; 0.5049 0.9130 0.4358; 0.3332 0.5004 0.6880; 0.5002 0.7498 0.6886; 0.3329 0.6667 0.9382; 0.5004 0.9163 0.9395; 0.6670 0.0003 0.1878; 0.8334 0.2498 0.1882; 0.6666 0.1665 0.4384; 0.8336 0.4160 0.4381; 0.6667 0.9998 0.6883; 0.8336 0.2496 0.6881; 0.6666 0.1667 0.9378; 0.8333 0.4164 0.9383; 0.6668 0.4998 0.1881; 0.8331 0.7501 0.1883; 0.6673 0.6655 0.4384; 0.8343 0.9164 0.4383; 0.6669 0.4997 0.6884; 0.8332 0.7500 0.6884; 0.6668 0.6665 0.9382; 0.8334 0.9167 0.9383", "O": "0.1571 0.9116 0.4345"}}, "run_times": ["one phase's search with PET-MAD, and its r²SCAN+rVV10 relaxations in our DFT code, 6 runs (96 atoms): 197 to 765 s each on 8 vCPUs (AMD EPYC, Intel Xeon).", "one route's r²SCAN+rVV10 relaxations and elastic bands in our DFT code, with starts and steps from PET-MAD (96 atoms): 968 s on 8 vCPUs (Intel Xeon).", "r²SCAN+rVV10 single points in our DFT code, with a search for lower electronic states and Bader charges (96 atoms): 574 s on 8 vCPUs (AMD EPYC).", "the phases, bands and saddle relaxed again in r²SCAN, in our DFT code, with steps from PET-MAD (96 atoms): 1,451 s on 8 vCPUs (Intel Xeon).", "r²SCAN single points in our DFT code, with a search for lower electronic states (96 atoms): 223 s on 8 vCPUs (Intel Xeon).", "the phases, bands and saddle relaxed again in PBEsol, in our DFT code, with steps from PET-MAD (96 atoms): 473 s on 8 vCPUs (AMD EPYC).", "PBEsol single points in our DFT code, with a search for lower electronic states (96 atoms): 295 s on 8 vCPUs (Intel Xeon).", "the phases, bands and saddle relaxed again in LDA, in our DFT code, with steps from PET-MAD (96 atoms): 432 s on 8 vCPUs (AMD EPYC).", "LDA single points in our DFT code, with a search for lower electronic states (96 atoms): 396 s on 8 vCPUs (Intel Xeon).", "HSE06 single points in our DFT code, with a search for lower electronic states (96 atoms): 57 s on one H100."]}